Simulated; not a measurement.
{"formula": "Sc3AsTe", "space_group": "P2_1/m", "property": "electric field gradients and quadrupole couplings", "method": {"name": "r²SCAN", "program": "dft", "known_error": "In our tests on 74 crystals, none a known magnet or with a U, 83 quadrupole couplings lay typically 10% from the measured ones, but small ones can be far off, and in four salts with nearly degenerate d orbitals Fe's Mössbauer splittings were mostly 1.6 to 3 times too large."}, "notes": ["The gradients are for atoms at rest. Vzz is the tensor's principal value of largest size. A coupling is the size of eQVzz/h, for the isotope's tabulated quadrupole moment Q (Stone, IAEA, INDC(NDS)-0833, 2021). A site's number counts its element's sites in the structure's order.", "Spin–orbit coupling is left out, which can move the gradients at and beside Te. In our tests it moved some heavy elements' by next to nothing, and Bi's in Bi₂Se₃ by over half.", "The gradients are those of the magnetic state, whose order, uneven filling of the orbitals or slight distortion can give a site a gradient or an asymmetry that the structure's symmetry forbids. Where it makes a site's atoms differ, the largest is given. An NQR line leaves out the hyperfine field of that order, which would split it."], "caution": "Some of these results are doubtful; see the notes after them.", "structure": {"cell": {"a": 6.461, "b": 3.988, "c": 8.858, "beta": 95.59}, "sites": [["Sc", "2e", 0.0176, 0.25, 0.1686], ["Sc", "2e", 0.5234, 0.25, 0.1706], ["Sc", "2e", 0.6881, 0.25, 0.5846], ["As", "2e", 0.7394, 0.25, 0.9176], ["Te", "2e", 0.2081, 0.25, 0.6515]], "relaxed_in": "r²SCAN", "starting_structure": "a calculated one from the Alexandria database"}, "values": {"sites": {"Sc1": {"Vzz_1e21_V_per_m2": -3.26, "asymmetry": 0.17, "isotope": "45Sc", "quadrupole_coupling_size_MHz": 17.3, "highest_NQR_line_MHz": 3.7}, "Sc2": {"Vzz_1e21_V_per_m2": -3.1, "asymmetry": 0.17, "isotope": "45Sc", "quadrupole_coupling_size_MHz": 16.5, "highest_NQR_line_MHz": 3.52}, "Sc3": {"Vzz_1e21_V_per_m2": 3.88, "asymmetry": 0.26, "isotope": "45Sc", "quadrupole_coupling_size_MHz": 20.6, "highest_NQR_line_MHz": 4.39}, "As": {"Vzz_1e21_V_per_m2": 4.72, "asymmetry": 0.28, "Vzz_axis": "towards a neighbouring Sc", "isotope": "75As", "quadrupole_coupling_size_MHz": 35.5, "highest_NQR_line_MHz": 18.0}, "Te": {"Vzz_1e21_V_per_m2": 11.5, "asymmetry": 0.43}}}, "ground_state": {"method": "r²SCAN", "program": "dft", "energy_above_hull_meV_per_atom": 66, "magnetic_order": "antiferromagnetic", "kind_of_order_is_decided_in_this_method": false}, "notes_on_the_results": {"notes": ["By Löwdin's projections, As's p orbital along the axis of Vzz holds 1.38 electrons, and the two across it 1.41 each on average. These counts move charge from anions to cations, so they compare only between sites with like neighbours, and to about 0.03 electron. In our tests an imbalance of under 0.2 electron followed the gradient poorly.", "At Sc1, Sc2, Sc3 and Te, a coarser mesh of k-points may change the gradient by up to a quarter, or by 0.04 × 10²¹ V/m² where it is small.", "The remaining notes are on the crystal's structure and ground state.", "The magnetic order is undecided, since the lowest states are too close to rank with confidence. DFT often gives a metal weak moments that the real one lacks, so this one's may not be real."]}, "run_times": {"this_property": ["r²SCAN single point with electric field gradients, 2 runs (20 atoms, spin-polarised): 51 s (210 k-points) and 2.0 min (420 k-points) on 16 vCPUs (AMD EPYC).", "r²SCAN single point (20 atoms, 220 k-points, spin-polarised): 1.7 min on 16 vCPUs (AMD EPYC).", "Together these used 72 vCPU-minutes."]}}